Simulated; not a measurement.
{"formula": "C12H9ClN2S", "space_group": "P-1", "property": "orbital make-up of the electronic states", "method": {"name": "r²SCAN+rVV10, with Löwdin's projections of the states", "program": "our DFT code", "known_error": "In our tests on 61 crystals, our DFT code and VASP agreed within 0.05 eV on a centre and 1 point on a share nine times in ten, but another choice of orbitals often changes a share by 10 to 60% of itself, and typically moves a centre by 0.1 eV, or by 0.3 for an early metal's d and 0.7 for a metal's p."}, "notes": ["Our DFT code projects the states on free atoms' orbitals, made orthogonal by Löwdin's method, and our own script averages over energy, so counts and shares are approximate.", "A shell's centre is the mean energy of the middle 80% of its filled states, over all its element's atoms, and its marks are the means around their 10% and 90% points. Its count includes its share of the bonds, so a formally empty shell has one too.", "Energies are from the valence-band top, and states are counted down to −12 eV. A shell may have gaps between its marks, so its centre is a mean and needn't be a level. Weight in a distant band can pull a mark far out, and the centre too.", "The shares of the highest filled and the lowest empty state are means over any states that are degenerate with them. Those within 0.3 eV can differ, since a flatter band nearby can outweigh that state.", "The rest of the states lies in shells that aren't named, such as most elements' outer s, or in no orbital, as between the atoms.", "The remaining notes are on the crystal's structure and ground state.", "In a crystal of molecules, the gap in r²SCAN+rVV10 was typically 35 to 45% narrower than by G₀W₀ in our tests."], "caution": "Some of these results are doubtful; see the notes after them.", "values": {"filled_shells": {"C 2p": {"electrons_per_atom": 2.8, "centre_eV": -5.42, "lower_mark_eV": -9.8, "upper_mark_eV": -1.3}, "H 1s": {"electrons_per_atom": 0.7, "centre_eV": -6.32, "lower_mark_eV": -10.1, "upper_mark_eV": -3.9}, "N 2p": {"electrons_per_atom": 3.4, "centre_eV": -5.23, "lower_mark_eV": -10.6, "upper_mark_eV": -1.6}, "S 3p": {"electrons_per_atom": 3.8, "centre_eV": -4.15, "lower_mark_eV": -7.8, "upper_mark_eV": -0.8}, "Cl 3p": {"electrons_per_atom": 5.1, "centre_eV": -3.85, "lower_mark_eV": -7.2, "upper_mark_eV": -2.2}}, "shares_within_0.3_eV_of_the_valence_band_top_percent": {"C 2p": 85, "Cl 3p": 5, "S 3p": 5, "N 2p": 5, "the rest": 1}, "shares_within_0.3_eV_of_the_conduction_band_bottom_percent": {"C 2p": 85, "N 2p": 4, "S 3p": 2, "Cl 3p": 2, "H 1s": 1, "the rest": 6}, "shares_of_the_highest_filled_state_percent": {"C 2p": 84, "Cl 3p": 7, "S 3p": 5, "N 2p": 4, "the rest": 1}, "shares_of_the_lowest_empty_state_percent": {"C 2p": 83, "N 2p": 4, "S 3p": 2, "Cl 3p": 2, "H 1s": 1, "the rest": 7}}, "structure": {"cell": {"a": 6.933, "b": 7.555, "c": 10.327, "alpha": 92.74, "beta": 89.79, "gamma": 98.96}, "sites": [["C", "2i", 0.0272, 0.4534, 0.2361], ["C", "2i", 0.0888, 0.2956, 0.027], ["C", "2i", 0.1008, 0.7832, 0.0018], ["C", "2i", 0.0929, 0.5551, 0.3468], ["C", "2i", 0.1019, 0.1591, 0.8427], ["C", "2i", 0.1189, 0.0288, 0.312], ["C", "2i", 0.1583, 0.4043, 0.1425], ["C", "2i", 0.2164, 0.9768, 0.2068], ["C", "2i", 0.2926, 0.6074, 0.3653], ["C", "2i", 0.358, 0.4619, 0.1627], ["C", "2i", 0.4247, 0.0232, 0.1729], ["C", "2i", 0.426, 0.5621, 0.2739], ["H", "2i", -0.0095, 0.5954, 0.4174], ["H", "2i", 0.1287, 0.5867, 0.7778], ["H", "2i", 0.1802, 0.1146, 0.3929], ["H", "2i", 0.2366, 0.784, 0.951], ["H", "2i", 0.4367, 0.0996, 0.0849], ["H", "2i", 0.419, 0.3948, 0.7112], ["H", "2i", 0.4613, 0.4284, 0.0903], ["H", "2i", 0.4912, 0.9024, 0.1532], ["H", "2i", 0.5045, 0.1047, 0.2509], ["N", "2i", 0.0903, 0.8702, 0.1207], ["N", "2i", 0.2153, 0.258, 0.9289], ["S", "2i", 0.1309, 0.0505, 0.6942], ["Cl", "2i", 0.3764, 0.7353, 0.5042]], "relaxed_in": "r²SCAN+rVV10", "starting_structure": "a measured one from the Crystallography Open Database"}, "ground_state": {"method": "r²SCAN+rVV10", "program": "our DFT code", "energy_above_hull_meV_per_atom": 275, "magnetic_order": "none"}, "notes_on_the_results": {"notes": ["What a shell has below the lowest energy that is counted, as in the 2s bands of N, O and F, is left out, so its count can be short. That limit may run through a band here, so the marks and centres of H 1s and N 2p may depend on it."]}, "run_times": {"this_property": ["Our DFT code, r²SCAN+rVV10 single point with density of states (50 atoms, 48 k-points, 384-point k-mesh for the density of states): 2.5 min on 16 vCPUs (AMD EPYC)."]}}